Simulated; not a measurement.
{"formula": "CuAlSe2", "space_group": "I-42d", "property": "point defect", "of": {"defect": "interstitial Cu"}, "method": {"name": "r²SCAN supercell at one k-point, searched from several starting structures in PBEsol, corrected for its size, and set against HSE06's band edges", "program": "VASP 6.6.1, with our DFT code for the band edges and the permittivity, and pydefect 0.10.1 for the correction", "known_error": "This sort of defect wasn't checked systematically, but donors' levels deeper than 0.1 eV were 0.4 eV from measured ones on average, and anion vacancies' 0.6 eV; formation energies were 0.5 eV off for Schottky and Frenkel pairs, nearly all in halides, and a like calculation of neutral oxygen vacancies was 0.8 eV off."}, "notes": ["Charges from +3 to −1 were calculated, in a supercell of 48 atoms whose images lie 10.4 Å apart. There, at one k-point, VASP relaxed nine defect structures with PBEsol, and then, with r²SCAN, the best at each charge that the defect held. A relaxation stops, often at its first step in the second functional, once it is predicted to gain under 4 meV more in the first or 8 meV in the second, and that gain is counted. One that runs out of steps may have up to 50 meV left. The size correction (after Kumagai and Oba) uses a static permittivity of 8.8 to 9.0 by axis.", "Where Cu has a partly filled d or f shell, its levels are less sure, since r²SCAN misplaces such a shell.", "The remaining notes are on the crystal's structure and ground state.", "r²SCAN puts Cu's and Ag's filled d levels too high, so such a compound's gap is typically 0.6 to 1.1 eV too narrow, and can close."], "caution": "Some of these results are doubtful; see the notes after them.", "structure": {"cell": {"a": 5.595, "c": 11.046}, "sites": [["Cu", "4a", 0, 0, 0], ["Al", "4b", 0, 0, 0.5], ["Se", "8d", 0.2526, 0.25, 0.125]], "relaxed_in": "r²SCAN", "starting_structure": "a measured one from the Crystallography Open Database"}, "values": {"host_band_gap_eV": 2.28, "stable_charges": [1, 0, -1], "transition_levels": [{"charges": "+1/0", "above_valence_band_eV": 1.96, "below_conduction_band_eV": 0.32}, {"charges": "0/-1", "above_valence_band_eV": 1.98, "below_conduction_band_eV": 0.3}], "formation_energy_with_fermi_level_at_valence_band_top_eV": {"+1": 0.51, "0": 2.47, "-1": 4.45}, "formation_energy_with_fermi_level_in_mid_gap_eV": 1.65, "growth_for_these_energies": {"favours_the_defect": "most", "chemical_potentials_from_elements_at_0_K_eV": {"Cu": 0.0}, "in_equilibrium_with": ["elemental Cu"]}, "opposite_growth": {"chemical_potentials_from_elements_at_0_K_eV": {"Cu": -0.49}, "in_equilibrium_with": ["elemental Se", "solid CuAl₅Se₈ (structure by analogy)"], "adds_to_formation_energy_eV": 0.5}, "unpaired_electrons": {"+1": 0, "0": 1, "-1": 0}, "capture_of_a_carrier": {"charge_before": 0, "captures": "hole", "zero_phonon_line_eV": 1.96, "relaxation_energy_eV": 0.59, "mean_phonon_energy_meV": null, "huang_rhys_factor": null, "classical_barrier_to_nonradiative_capture_eV": null, "emission_peak_if_radiative_eV": 1.37, "emission_width_at_300_K_eV": 0.42}}, "ground_state": {"method": "r²SCAN", "program": "our DFT code", "energy_above_hull_meV_per_atom": 0, "magnetic_order": "none"}, "notes_on_the_results": {"notes": ["Aligned by the mean electrostatic potential, HSE06's valence-band top lies 0.70 eV below r²SCAN's, and its conduction-band bottom 0.07 eV above r²SCAN's, whose gap is 1.51 eV with the supercell's settings. Unless it is said below, a deep level stays put while those edges move, so its depth changes by that edge's shift.", "At a charge of +1, it has 4 Se at 2.48 to 2.53 Å, 3 Cu at 2.66 Å and 3 Al at 2.83 to 2.89 Å. At a charge of 0, with one unpaired electron and 39% of the atoms' spin on one Cu and one Se, it has 2 Cu at 2.39 Å, 4 Se at 2.48 to 2.87 Å and 2 Al at 2.52 Å. At a charge of −1, it has 2 Al at 2.37 Å, 1 Se at 2.38 Å and 2 Cu at 2.40 Å.", "At a charge of 0 the defect can capture a hole from the valence-band top, which frees 1.96 eV. The atoms then rearrange, by 40.3 amu^½ Å in mass-weighted distance, and give 0.59 eV to phonons, so the emission peaks at 1.37 eV. Of that relaxation, 0.06 eV is the correction for the cell's size, mostly for the ions' polarisation beyond it. The motion and its forces are only those within the cell. An atom moves by 1.5 Å or more, so that distance is too long if a like site lies nearer. By the forces that set off that motion, the phonons' mean energy is 22 meV, and so the Huang–Rhys factor is 27. That makes the band 0.27 eV wide at half its height in the cold, and 0.42 eV at 300 K. The two states' parabolas cross 0.79 eV up, which is the classical barrier to capture without light. Any error in HSE06's gap passes into these energies. One pair of parabolas doesn't describe so long a move, so the phonons' energy, the Huang–Rhys factor and the barrier can't be trusted. In our tests in GaN, this method's emission peaks were 0.15 to 0.9 eV too low.", "These further numbers aren't settled. At a charge of 0 the search for a trapped electron found one that is bound by 0.20 eV, but only 21% of it lies on its leading atom. The distortion that traps the electron costs 0.64 eV, so that its light would peak at 1.43 eV.", "The charge 0 is stable by only 0.01 eV, which is within this method's error, so it may not be stable at all. Each charge's spin was chosen in PBEsol, at a k-point that splits degenerate levels, so a higher one may be the true one. Only a few of its possible places were calculated, so a lower one may have been missed. Only the nearest neighbours are listed, so longer bonds may be left out."]}, "run_times": {"this_property": ["Our DFT code, r²SCAN single point (8 atoms, 75 k-points): 9 s on 4 vCPUs (Intel Xeon).", "Our DFT code, HSE06 single point with band energies (8 atoms, 75 k-points, bands at 1 k-point): 74 s on 16 vCPUs (Intel Xeon).", "Our DFT code, r²SCAN single point with band energies (8 atoms, 147 k-points, bands at 4 k-points): 14 s on 4 vCPUs (Intel Xeon).", "Our DFT code, r²SCAN DFPT Γ-point phonons, permittivity and Born charges with their ground state (8 atoms, 5×5×5 k-mesh, 6×6×6 k-mesh for the field's response in a reduced basis): 4.8 min on 16 vCPUs (Intel Xeon).", "pydefect, finite-size charge corrections, 15 runs: 2 to 4 s each on 4 vCPUs, summing to 33 s.", "Its runs, timed or not, include those on the perfect crystal, and any on an element, but not those behind its hull of competing phases."]}}